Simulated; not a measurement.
{"formula": "LaRhSi", "space_group": "P2_1/c", "property": "optical response and colour of a metal", "method": {"name": "r²SCAN", "program": "dft", "known_error": "In our tests on 21 metals, its reflectance near 633 nm missed the measured one by 4 percentage points in the median, but by 19 to 28 in copper, TiN and AuAl₂, and in an earlier test by 38 in VN."}, "notes": ["The spectrum is that of independent particles, without local fields or spin–orbit coupling. The free electrons' damping isn't calculated, but taken as 0.1 eV. The transitions between bands are smeared by 0.1 eV, and their lifetimes, which would smooth peaks and dips, are left out.", "A reflectance is a flat surface's at normal incidence, and the colour is that of its mirror reflection in daylight. They and ε are means over polarisations. The film is free-standing and has that mean ε, and the sunlight is AM1.5G. The sphere is far smaller than the wavelength, and a value for a range is a mean over photon energy.", "r²SCAN misplaces the f levels of La, so the transitions from or to them are unreliable.", "The lowest plasmon is taken as the first energy at which ε₁ rises through zero with an ε₂ under 2, or under 5 if that zero is sharp. The strongest peak of energy loss can lie far higher. Over 8 eV ε₁ often grazes zero, so the plasmon can be many eV wide, and another zero could have counted. Its energy hasn't been tested against measurement."], "structure": {"cell": {"a": 6.074, "b": 6.392, "c": 7.754, "beta": 121.75}, "sites": [["La", "4e", 0.2084, 0.1353, 0.4044], ["Rh", "4e", 0.3652, 0.6069, 0.3134], ["Si", "4e", 0.272, 0.6292, 0.5754]], "relaxed_in": "r²SCAN", "starting_structure": "a calculated one from the Alexandria database"}, "values": {"unscreened_plasma_energy_of_free_electrons_eV": 1.99, "least_unscreened_plasma_energy_over_polarisations_eV": 1.84, "polarisation_of_plasmon_and_onset": "in the direction in which the crystal conducts best", "lowest_plasmon_eV": 13.95, "interband_onset_eV": null, "reflectance_percent": {"450 nm": 50, "550 nm": 51, "633 nm": 51, "650 nm": 50}, "permittivity_at_633_nm": {"ε1": 7.3, "ε2": 21}, "interband_ε2": {"0.5 eV": 41, "0.75 eV": 28, "1 eV": 29, "1.25 eV": 24, "1.5 eV": 22, "2 eV": 21, "3 eV": 15, "5 eV": 8.8}, "colour_CIELAB": {"L*": 77, "a*": -1, "b*": 1, "C*": 1}, "sunlight_absorbed_by_an_opaque_piece_percent": 48, "daylight_through_a_10_nm_film_percent": 22, "width_of_hyperbolic_range_eV": 0.0, "absorption_of_a_small_sphere_in_water_um2_per_um3": {"400 to 700 nm": 13, "700 to 1350 nm": 4.7}, "mean_interband_ε2_from_800_to_2500_nm": 28}, "ground_state": {"method": "r²SCAN", "program": "dft", "energy_above_hull_meV_per_atom": 22, "magnetic_order": "none"}, "notes_on_the_results": {"notes": ["The free electrons' plasma energy is 1.99 eV (2.2 at 7° from a, 1.9 nearly perpendicular to the ab plane and 1.8 along b). The plasmon is given for light polarised in the direction in which the crystal conducts best. That polarisation's ε₁ first rises through zero at 0.25 eV, but with an ε₂ of 74 that is too damped to count as a plasmon. The lowest zero that is sharp, or has little loss, is the plasmon at 13.95 eV.", "For light polarised in the direction in which the crystal conducts best, the ε₂ of the transitions between bands is already over 1 at 0.3 eV, the lowest energy that is looked at, so no onset is given. A clear window, in which it stays under 1 just above the plasmon, is looked for only where the plasmon lies under 5 eV.", "At 633 nm, depending on the polarisation, the reflectance runs from 45 to 54%, a contrast of 9 points.", "The absorption of a small sphere of it in water has no strong, clear peak between 0.5 and 5 eV, but rises to 59 μm² per μm³ by 5 eV. The sphere's plasmon needs ε₁ near −3.5 and a small ε₂.", "From 2.30 eV to 4.41 eV, ε₁ is negative for one polarisation and positive for another, and that is the widest of several such stretches. But to count as hyperbolic it has to be larger in size than ε₂ in both, and no such range is 0.05 eV wide. Within that stretch it comes nearest at 2.78 eV, where ε is −5.6 + 19i at 58° from c and 4.2 + 15i along b.", "The remaining notes are on the crystal's structure and ground state.", "The crystal lies 22 meV per atom above another structure of this formula, one from the Materials Project in space group P2_13."]}, "run_times": {"this_property": ["r²SCAN single point with independent-particle optics (12 atoms, 252 k-points, 206 bands, k·p interpolation between the k-points): 97 s on 16 vCPUs (AMD EPYC)."]}}